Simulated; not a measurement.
{"formula": "Ga2S3", "space_group": "P6_1", "property": "point defect", "of": {"defect": "Sn on Ga's site", "site": ["Ga", "6a", 0.0055, 0.3316, 0]}, "method": {"name": "HSE06 supercell at one k-point, with the atoms held where r²SCAN left them after a search in PBEsol, and corrected for its size", "program": "VASP 6.6.1, with our DFT code for the band gap and the permittivities, and pydefect 0.10.1 for the correction", "known_error": "Twenty donors' levels were 0.13 eV from measured ones on average, but the eight deeper than 0.1 eV were 0.3 off and the worst 1.2."}, "notes": ["Only the nearest neighbours are listed, so longer bonds may be left out.", "The remaining notes are on the crystal's structure and ground state.", "The gap in r²SCAN is typically 20 to 30% too narrow, by our tests."], "caution": "Some of these results are doubtful; see the notes after them.", "values": {"host_band_gap_eV": 2.93, "stable_charges": [1, -1], "further_charges_may_be_stable": true, "transition_levels": [{"charges": "+1/-1", "above_valence_band_eV": 1.82, "below_conduction_band_eV": 1.11}]}, "structure": {"cell": {"a": 6.477, "c": 18.14}, "sites": [["Ga", "6a", 0.0055, 0.3316, 0], ["Ga", "6a", 0.0183, 0.364, 0.6636], ["S", "6a", 0.0014, 0.3457, 0.872], ["S", "6a", 0.0149, 0.3337, 0.5363], ["S", "6a", 0.0138, 0.6744, 0.7113]], "relaxed_in": "r²SCAN", "starting_structure": "a calculated one from the Materials Cloud three-dimensional crystals database, as copied in the data set Massive Atomic Diversity"}, "ground_state": {"method": "r²SCAN", "program": "our DFT code", "energy_above_hull_meV_per_atom": 0, "magnetic_order": "none"}, "notes_on_the_results": {"notes": ["Charges from +1 to −1 were calculated, in a supercell of 90 atoms whose images lie 11.2 Å apart. There, at one mean-value k-point, away from Γ, VASP relaxed 13 defect structures with PBEsol, and then, with r²SCAN, the best at each charge that the defect held. A relaxation stops, often at its first step in the second functional, once it is predicted to gain under 4 meV more in the first or 8 meV in the second, and that gain is counted. One that runs out of steps may have up to 50 meV left. The size correction (after Kumagai and Oba) uses a static permittivity of 8.5 to 10.9 by axis. Of two sites it is on the one that is lowest at a charge of +1, by 0.04 eV in PBEsol. Its other charges were started only there, and on another site its levels may differ.", "VASP then ran HSE06 on three of the defect's structures and on the perfect cell, with the atoms held. Those are the states that were stable in r²SCAN or might become so, and the hybrid hasn't tested any other charge. The valence-band top is the perfect cell's highest level, moved by r²SCAN's step from its k-point to the true top, and the gap of 2.9 eV is HSE06's by our DFT code.", "As the Fermi level rises through the gap, the defect's charge goes from +1 to −1. (+1/−1) lies 1.82 eV above the valence-band top and 1.11 eV below the conduction-band bottom. It takes more than one electron at once, but there the charge 0 lies 0.04 eV higher, so near that a negative U isn't shown.", "Counting from the valence-band top, the study from r²SCAN's energies, in the same gap, has (+1/−1) at 1.76 eV.", "At a charge of +1, it has 4 S at 2.34 to 2.45 Å, where Ga had 4 S at 2.20 to 2.33 Å. At a charge of −1, it has 4 S at 2.44 to 2.90 Å, where Ga had 4 S at 2.20 to 2.33 Å (of which 1 S is now 3.98 Å away), and lies 1.7 Å off the site.", "HSE06 often makes so wide a gap too narrow, by a few tenths of an eV or, in the widest, by over 2 eV, so levels may lie further from one edge or both than is given, and one just inside the true gap may be missed."]}, "run_times": {"this_property": ["Our DFT code, r²SCAN single point (30 atoms, 32 k-points): 25 s on 4 vCPUs (AMD EPYC).", "Our DFT code, HSE06 single point with band energies (30 atoms, 32 k-points, bands at 2 k-points): 3.2 min on 32 vCPUs (AMD EPYC).", "Our DFT code, r²SCAN single point with band energies (30 atoms, 50 k-points, bands at 4 k-points): 13 s on 16 vCPUs (AMD EPYC).", "Our DFT code, r²SCAN DFPT Γ-point phonons, permittivity and Born charges with their ground state (30 atoms, 50 k-points, further k-points of its own for the field's response): 4.8 min on 16 vCPUs (AMD EPYC).", "pydefect, finite-size charge corrections, 14 runs: 2 to 3 s each on 4 vCPUs, summing to 33 s.", "Its runs, timed or not, include those on the perfect crystal, and the semilocal search for the defect's structures."]}}